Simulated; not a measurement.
{"formula": "SrAgCrSe3", "space_group": "P2_1/m", "property": "magnetic ground state among collinear orders", "method": {"name": "r²SCAN", "program": "dft", "known_error": "On insulators without a U in our tests, it told rightly whether a magnet has a net moment or is an antiferromagnet in 124 of 135, missed measured ordered moments by 0.4 μB on average, and gave an order to 9 of 22 that really have none. Its competing phases and elements may have used any of our builds. Put on one zero, their energies agreed within 0.13 meV per atom in nine of ten, but about one magnetic run in fifty ended in another state."}, "notes": ["The moments are spins alone, and a site's is that within a sphere whose radius is about 0.4 of its atom's shortest bond.", "A label such as Se1 counts that element's sites, in the structure's order."], "caution": "Some of these results are doubtful; see the notes after them.", "structure": {"cell": {"a": 7.674, "b": 3.991, "c": 9.308, "beta": 107.11}, "sites": [["Ag", "2e", 0.089, 0.25, 0.0967], ["Sr", "2e", 0.2301, 0.25, 0.7726], ["Cr", "2e", 0.6736, 0.25, 0.6487], ["Se", "2e", 0.1087, 0.25, 0.3789], ["Se", "2e", 0.5493, 0.25, 0.3678], ["Se", "2e", 0.7037, 0.25, 0.9499]], "relaxed_in": "r²SCAN", "starting_structure": "a calculated one from the Open Quantum Materials Database"}, "values": {"magnetic_order": "ferromagnetic", "kind_of_order_is_decided_in_this_method": false, "net_moment_μB_per_formula_unit": 3.0, "magnetisation_T": 0.26, "site_moments_μB": {"Cr": 2.98, "Se1": -0.08, "Se2": -0.14}, "list_of_orders": [{"order": "spins opposed in none of the Cr–Cr pairs at 3.80 Å, all at 6.70 Å and all at 7.25 Å", "energy_meV_per_magnetic_atom": -0.1}, {"order": "parallel spins", "energy_meV_per_magnetic_atom": 0}, {"order": "spins opposed in none of the Cr–Cr pairs at 3.80 Å, none at 6.70 Å and all at 7.25 Å", "energy_meV_per_magnetic_atom": 0.5}, {"order": "spins opposed in none of the Cr–Cr pairs at 3.80 Å, all at 6.70 Å and none at 7.25 Å", "energy_meV_per_magnetic_atom": 1.4}, {"order": "spins opposed in all of the Cr–Cr pairs at 3.80 Å, none at 6.70 Å and all at 7.25 Å", "energy_meV_per_magnetic_atom": 25}]}, "ground_state": {"method": "r²SCAN", "program": "dft", "energy_above_hull_meV_per_atom": 78}, "notes_on_the_results": {"notes": ["By their coarse meshes of k-points, the list's energies can be several meV off.", "The magnetic order is undecided, since the lowest states are too close to rank with confidence. One of them has opposed spins and no net moment, and the values are for another.", "No state is clearly lower than this one, of those found from 11 collinear starts. The list's distances and energies, per Cr, are from rougher runs with fewer k-points, on the structure relaxed from parallel spins. With the full k-points, and relaxed only where that promised a gain, the best other state lies 0.1 meV per Cr lower. That is so slight that parallel spins are shown by convention. The gap depends on the order: in r²SCAN and on the same k-points, another state, with opposed spins and no net moment, has a gap that is 0.10 eV wider. In the rougher runs, an opposed order at +1.4 meV per Cr has a gap in r²SCAN that is 0.19 eV wider than parallel spins'. The list leaves out further states, from +12.8 up.", "Without a U, the gap in r²SCAN of a compound with moments on an open d shell can be several times too narrow."]}}